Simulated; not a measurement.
{"material": "amorphous SiO₂/largely crystalline HfO₂ with an oxide layer of 75% P and 25% Al", "family": "dipole layers between amorphous silica and largely crystalline hafnia", "design": {"dopant": "P", "codopant": "Al", "share": 25}, "added_cations_1e14_per_cm2": {"Al": 1.81, "P": 5.44}, "method": "Learned potentials made this structure. NEP89 quenched the two films, and PET-MAD relaxed them, and then, with every mass set to 25 u, melted the middle of the stack at 5000 K, held it at 3200 K for 4.5 ps, cooled it to 1400 K in 9 ps and then to 100 K, and relaxed it. r²SCAN at 500 eV (PAW, Γ point, dipole correction) then relaxed it for up to 12 steps, towards 0.12 eV/Å. Atoms tagged 0 stayed where the potentials put them, and those tagged 2 moved as one body. The undoped stacks' and crystalline oxides' values were calculated beforehand in the DFT code, with the same PAW files. A threshold shift is the vacuum step of a blank, which is the same stack with a layer of HfO₂, less this stack's. In trials with P alone, no chain of bonds joined the silica to the hafnia in 3 of 16 cells. The shift of such a cell is that of two separate faces with the oxide between them, and not of a bonded gate stack.", "check_against_measurements": "This method missed its check: for six elements, differences between mean shifts were 0.32 V off, where 0.25 was allowed and predicting no change gives 0.44. That supports a large change's direction, and not its size. The other quantities are unchecked. Measured with Al alone, in other stacks: +40 mV for each 10¹⁴/cm² (Suarez-Segovia et al., IEEE Electron Device Letters), and +0.12 V for 0.56 nm of its oxide (Zheng et al., IEEE Transactions on Electron Devices, 2022). No measured shift was compared for P.", "limits": "There is no silicon channel, gate metal or fixed charge, and the layer was put at the interface by hand. The potentials have no explicit long-range electrostatics. PET-MAD's energies favour large dipoles more than r²SCAN's do, so it probably exaggerates differences between layers. The slab's free faces can set its gap. The melt's height is fixed by an assumed volume for each oxide, which the added thickness mostly repeats.", "note": "This is one small glass. Its step scatters from glass to glass by 0.6 to 1.2 V, depending on the layer, so only the mean of many is a prediction. A state's shares are as the DFT code divides it among the atoms, and another division would give other shares.", "zero_of_the_shifts": "The blank only adds HfO₂ to HfO₂, which should shift nothing, yet its vacuum step lies 0.26 ± 0.05 V from that of the stack with no layer, for an unknown cause. So the zero of these shifts is unsure by about that much, and those from the blank were mostly more negative than the measured ones.", "threshold_shift_of_all_cells_V": {"mean": -0.291, "standard_error": 0.093, "cells": 126, "mean_from_the_stack_with_no_layer": -0.027}, "r2SCAN": {"vacuum_step_hafnia_less_silica_eV": -1.39, "slab_gap_eV": 3.863, "highest_filled_state_shares": {"O": 0.93, "Si": 0.02, "Hf": 0.04, "P": 0.0, "Al": 0.0}, "lowest_empty_state_shares": {"O": 0.39, "Si": 0.0, "Hf": 0.61, "P": 0.0, "Al": 0.0}, "threshold_shift_V": -0.506, "largest_force_left_eV_per_angstrom": 0.104, "dopants": {"Al": {"effective_coordination_number": 4.8, "oxygen_bond_angstrom": 1.853, "share_of_its_oxygens_on_Si": 0.2, "share_of_its_oxygens_on_Hf": 0.5}, "P": {"effective_coordination_number": 3.94, "oxygen_bond_angstrom": 1.542, "share_of_its_oxygens_on_Si": 0.3, "share_of_its_oxygens_on_Hf": 0.52}}, "Si_O_Si_bridges": 42, "oxygens_on_one_Si": 13, "O_O_bonds": 0}, "structure_from_the_learned_potentials": {"cell_angstrom": [10.5, 10.5, 30.0], "elements": "O O O O Si Si O Si Si Si Si O O Si O O O O Si O O O Si O O O Si Si O Si Si Si Si O O O O Si O O O Si O Si O O O O Si O O O O O O Si Si O Si O O O O O Si O O O O Si O O Hf O O O O O O O O O O O O O O Hf O Hf O Hf O O Hf O O O O O Hf Hf O Hf O O O O O Hf O Hf Hf Hf O Hf O Hf O Hf O O O O O O Hf Hf Hf O Hf O O O Hf Hf Hf O O O O Hf Hf O O O O O O P O O O P Al P O O O O P O O O O O P O P Al", "tags": "11100110101111110100100100100100010101110111101110000011010011101010010111211112112221122211221212112121222222211222121212121112221211212112111211111111111111111111111111", "positions_angstrom": [[1.211, 4.065, 11.074], [1.161, 5.884, 14.324], [2.438, 3.874, 13.307], [1.158, 9.436, 7.345], [10.282, 9.322, 8.152], [7.841, 6.356, 12.208], [3.006, 8.854, 15.001], [3.871, 9.848, 6.66], [1.958, 2.981, 12.022], [7.702, 5.45, 6.611], [3.863, 1.312, 10.441], [4.86, 6.728, 11.308], [0.653, 6.601, 10.299], [10.19, 6.558, 14.432], [2.381, 6.309, 12.031], [6.944, 10.418, 13.001], [6.388, 6.367, 6.412], [9.454, 10.025, 13.263], [8.786, 3.986, 9.004], [4.925, 8.612, 6.49], [10.234, 4.547, 9.135], [4.45, 1.598, 8.981], [5.206, 7.167, 7.173], [5.058, 0.604, 11.284], [5.641, 7.363, 8.738], [8.546, 9.056, 5.572], [4.987, 6.766, 12.904], [4.771, 2.083, 7.468], [7.656, 3.997, 5.877], [1.048, 5.081, 9.855], [1.164, 9.407, 5.734], [3.706, 4.853, 8.068], [9.131, 0.048, 5.975], [4.892, 4.993, 9.262], [3.899, 6.18, 7.132], [7.924, 3.384, 10.226], [9.299, 10.493, 7.604], [5.945, 1.072, 12.522], [4.433, 1.755, 16.413], [6.506, 6.234, 13.339], [9.624, 7.906, 7.691], [8.041, 9.202, 13.252], [3.968, 5.898, 13.833], [5.369, 1.046, 15.273], [1.201, 8.59, 12.294], [0.422, 7.996, 5.326], [2.587, 0.338, 10.365], [7.176, 6.077, 10.678], [5.698, 6.268, 9.964], [3.931, 3.467, 7.236], [6.352, 2.299, 7.336], [4.395, 0.877, 6.425], [0.125, 0.099, 5.268], [2.744, 9.601, 5.475], [7.722, 8.369, 14.676], [2.289, 9.582, 9.409], [9.46, 7.758, 6.055], [0.03, 8.072, 15.033], [7.792, 2.586, 6.682], [8.871, 6.288, 5.835], [6.629, 2.527, 12.151], [4.964, 1.458, 13.784], [7.813, 8.063, 12.094], [8.246, 1.367, 5.692], [1.67, 7.506, 11.207], [8.867, 2.793, 7.893], [1.034, 1.78, 12.436], [2.251, 5.004, 8.767], [7.91, 5.144, 8.217], [2.441, 5.468, 13.4], [3.472, 9.816, 8.248], [0.574, 9.521, 9.554], [7.173, 6.618, 15.475], [3.309, 6.058, 21.181], [1.438, 9.545, 24.729], [8.037, 1.071, 19.004], [5.212, 9.931, 15.41], [7.444, 3.986, 15.661], [8.356, 6.146, 21.078], [6.68, 6.047, 24.732], [5.278, 5.675, 19.6], [5.451, 2.64, 20.559], [1.752, 7.795, 22.912], [9.496, 9.55, 24.68], [9.492, 6.054, 24.687], [10.333, 3.751, 18.826], [2.89, 2.658, 21.006], [5.533, 0.797, 24.301], [4.283, 4.304, 22.719], [8.125, 6.05, 23.21], [1.511, 7.46, 19.811], [9.908, 7.934, 20.732], [4.282, 0.797, 22.714], [7.008, 4.299, 22.916], [9.822, 7.929, 17.138], [7.007, 0.798, 22.916], [9.228, 6.217, 15.715], [4.238, 6.057, 24.677], [7.27, 6.824, 17.363], [2.204, 4.872, 19.24], [5.537, 4.299, 24.304], [9.549, 0.704, 20.638], [7.007, 7.799, 22.919], [4.02, 1.004, 20.542], [1.756, 0.797, 22.912], [9.535, 0.798, 22.726], [9.494, 2.548, 24.681], [6.681, 9.549, 24.732], [1.753, 4.301, 22.906], [2.87, 9.546, 23.196], [4.24, 9.55, 24.669], [1.395, 2.685, 19.294], [4.383, 7.689, 20.444], [0.29, 0.797, 24.307], [9.534, 4.301, 22.727], [5.532, 7.798, 24.305], [5.17, 7.484, 15.68], [0.291, 4.298, 24.308], [3.687, 8.341, 18.722], [0.288, 7.796, 24.31], [6.26, 7.984, 20.17], [1.437, 6.043, 24.73], [3.405, 9.57, 21.0], [1.437, 2.55, 24.723], [7.686, 4.327, 19.412], [0.462, 9.668, 20.442], [7.177, 6.429, 19.356], [2.873, 6.048, 23.199], [8.123, 9.549, 23.208], [4.24, 2.549, 24.668], [9.367, 4.157, 20.523], [6.681, 2.548, 24.728], [9.031, 7.69, 18.981], [8.2, 2.427, 21.05], [8.125, 2.548, 23.207], [2.039, 9.354, 19.014], [2.872, 2.55, 23.194], [0.275, 2.391, 20.889], [0.903, 8.967, 17.467], [9.535, 7.795, 22.726], [0.18, 5.777, 20.422], [4.105, 4.35, 20.46], [1.15, 9.417, 14.108], [4.282, 7.797, 22.716], [9.31, 6.433, 13.093], [4.828, 8.354, 13.398], [6.908, 1.47, 15.552], [3.343, 2.609, 11.23], [8.993, 2.341, 14.481], [1.166, 6.036, 19.233], [8.539, 9.505, 21.131], [8.125, 4.527, 12.396], [0.701, 0.646, 14.658], [4.793, 2.093, 17.906], [10.075, 1.325, 13.38], [8.01, 2.613, 15.58], [2.688, 8.185, 10.129], [8.899, 10.028, 17.131], [6.147, 2.763, 17.972], [9.074, 2.138, 12.007], [4.509, 8.619, 14.93], [4.895, 0.764, 18.688], [8.81, 2.151, 16.91], [3.68, 3.006, 18.469], [2.369, 0.836, 19.282], [10.387, 1.059, 18.525], [8.008, 3.155, 11.765], [0.562, 6.273, 17.86], [9.029, 0.872, 17.796], [6.993, 2.686, 19.615]]}, "structure_after_r2SCAN": {"cell_angstrom": [10.5, 10.5, 30.0], "elements": "O O O O Si Si O Si Si Si Si O O Si O O O O Si O O O Si O O O Si Si O Si Si Si Si O O O O Si O O O Si O Si O O O O Si O O O O O O Si Si O Si O O O O O Si O O O O Si O O Hf O O O O O O O O O O O O O O Hf O Hf O Hf O O Hf O O O O O Hf Hf O Hf O O O O O Hf O Hf Hf Hf O Hf O Hf O Hf O O O O O O Hf Hf Hf O Hf O O O Hf Hf Hf O O O O Hf Hf O O O O O O P O O O P Al P O O O O P O O O O O P O P Al", "tags": "11100110101111110100100100100100010101110111101110000011010011101010010111211112112221122211221212112121222222211222121212121112221211212112111211111111111111111111111111", "positions_angstrom": [[1.312, 3.969, 11.057], [1.265, 5.894, 14.3], [2.553, 3.871, 13.311], [1.158, 9.436, 7.345], [10.282, 9.322, 8.152], [7.929, 6.358, 12.178], [3.14, 8.954, 14.963], [3.871, 9.848, 6.66], [2.078, 2.941, 12.05], [7.702, 5.45, 6.611], [3.956, 1.249, 10.455], [4.922, 6.78, 11.308], [0.65, 6.535, 10.356], [10.308, 6.599, 14.418], [2.464, 6.23, 11.969], [7.072, 10.403, 12.998], [6.388, 6.367, 6.412], [9.582, 10.042, 13.221], [8.786, 3.986, 9.004], [4.925, 8.612, 6.49], [10.238, 4.5, 9.205], [4.45, 1.598, 8.981], [5.206, 7.167, 7.173], [5.235, 0.584, 11.21], [5.641, 7.363, 8.738], [8.546, 9.056, 5.572], [5.082, 6.822, 12.897], [4.771, 2.083, 7.468], [7.656, 3.997, 5.877], [1.076, 5.029, 9.886], [1.164, 9.407, 5.734], [3.706, 4.853, 8.068], [9.131, 0.048, 5.975], [4.894, 5.001, 9.27], [3.899, 6.18, 7.132], [7.92, 3.354, 10.218], [9.299, 10.493, 7.604], [6.06, 1.034, 12.499], [4.467, 1.868, 16.327], [6.595, 6.26, 13.31], [9.624, 7.906, 7.691], [8.181, 9.19, 13.227], [4.048, 5.961, 13.816], [5.416, 1.113, 15.227], [1.296, 8.52, 12.313], [0.422, 7.996, 5.326], [2.705, 0.238, 10.44], [7.214, 6.079, 10.662], [5.724, 6.273, 9.961], [3.931, 3.467, 7.236], [6.352, 2.299, 7.336], [4.395, 0.877, 6.425], [0.125, 0.099, 5.268], [2.744, 9.601, 5.475], [7.891, 8.354, 14.646], [2.312, 9.551, 9.421], [9.46, 7.758, 6.055], [0.18, 8.113, 15.005], [7.792, 2.586, 6.682], [8.871, 6.288, 5.835], [6.764, 2.506, 12.233], [4.999, 1.384, 13.707], [7.951, 8.062, 12.056], [8.246, 1.367, 5.692], [1.714, 7.444, 11.204], [8.867, 2.793, 7.893], [1.172, 1.729, 12.494], [2.251, 5.004, 8.767], [7.91, 5.144, 8.217], [2.544, 5.469, 13.379], [3.472, 9.816, 8.248], [0.593, 9.539, 9.553], [7.305, 6.555, 15.426], [3.258, 6.352, 21.124], [1.394, 9.834, 24.673], [8.008, 1.345, 18.947], [5.356, 9.992, 15.433], [7.507, 4.189, 15.476], [8.319, 6.436, 21.012], [6.637, 6.335, 24.676], [5.252, 5.957, 19.564], [5.404, 2.917, 20.48], [1.709, 8.083, 22.856], [9.452, 9.838, 24.624], [9.448, 6.342, 24.631], [10.312, 4.043, 18.775], [2.852, 2.952, 20.931], [5.489, 1.086, 24.245], [4.239, 4.593, 22.663], [8.081, 6.339, 23.154], [1.456, 7.734, 19.767], [9.867, 8.213, 20.675], [4.239, 1.086, 22.658], [6.965, 4.588, 22.86], [9.794, 8.108, 17.064], [6.964, 1.087, 22.86], [9.35, 6.276, 15.707], [4.195, 6.346, 24.621], [7.373, 6.944, 17.291], [2.189, 5.143, 19.196], [5.493, 4.587, 24.248], [9.507, 0.979, 20.581], [6.963, 8.087, 22.863], [3.978, 1.289, 20.478], [1.712, 1.086, 22.856], [9.491, 1.087, 22.67], [9.451, 2.837, 24.625], [6.638, 9.837, 24.676], [1.71, 4.589, 22.851], [2.827, 9.835, 23.14], [4.196, 9.838, 24.613], [1.37, 2.948, 19.227], [4.359, 7.978, 20.379], [0.246, 1.085, 24.251], [9.49, 4.589, 22.671], [5.489, 8.086, 24.249], [5.283, 7.528, 15.656], [0.247, 4.586, 24.252], [3.63, 8.602, 18.672], [0.244, 8.084, 24.254], [6.232, 8.28, 20.063], [1.393, 6.332, 24.674], [3.366, 9.849, 20.943], [1.394, 2.839, 24.667], [7.651, 4.592, 19.35], [0.419, 9.948, 20.392], [7.153, 6.713, 19.293], [2.83, 6.337, 23.143], [8.079, 9.837, 23.152], [4.196, 2.838, 24.612], [9.332, 4.426, 20.454], [6.638, 2.837, 24.672], [9.002, 7.973, 18.924], [8.15, 2.705, 20.991], [8.081, 2.837, 23.151], [1.983, 9.621, 18.955], [2.828, 2.838, 23.138], [0.242, 2.661, 20.818], [0.828, 9.198, 17.433], [9.492, 8.084, 22.67], [0.173, 6.029, 20.416], [4.058, 4.654, 20.412], [1.252, 9.492, 14.078], [4.238, 8.085, 22.66], [9.391, 6.424, 13.106], [4.962, 8.414, 13.388], [6.923, 1.686, 15.45], [3.462, 2.53, 11.289], [9.066, 2.444, 14.436], [1.134, 6.296, 19.214], [8.497, 9.79, 21.075], [8.222, 4.541, 12.348], [0.723, 0.671, 14.718], [4.764, 2.296, 17.819], [10.159, 1.355, 13.387], [8.048, 2.79, 15.476], [2.678, 8.115, 10.075], [8.846, 10.306, 17.05], [6.105, 2.997, 17.887], [9.216, 2.178, 11.968], [4.642, 8.681, 14.925], [4.869, 0.995, 18.648], [8.768, 2.426, 16.862], [3.624, 3.205, 18.321], [2.331, 1.101, 19.229], [10.356, 1.323, 18.453], [8.102, 3.152, 11.751], [0.526, 6.515, 17.842], [8.994, 1.128, 17.737], [6.944, 2.962, 19.542]]}, "run_times": ["melt and quench of 2 cells with the learned potential PET-MAD, 64 runs (170 atoms): 2,314 to 6,516 s each on 4 vCPUs (AMD EPYC, Intel Xeon).", "r²SCAN relaxation, 128 runs (170 atoms): 113 to 1,440 s each on 16 vCPUs (AMD EPYC, Intel Xeon).", "HSE06 single point, 3 runs (170 atoms): 576 to 967 s each on 16 vCPUs (AMD EPYC, Intel Xeon)."]}